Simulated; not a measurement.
{"formula": "CsBaPS4", "space_group": "Pnma", "property": "Seebeck coefficient against doping and temperature", "of": {"carriers": "holes"}, "method": {"name": "Boltzmann equation at a constant relaxation time, on HSE06's bands with spin–orbit coupling, as our own script fitted them to its levels and r²SCAN's", "program": "The DFT code and BoltzTraP2 26.3.1", "known_error": "In our only tests with gaps over 1 eV in r²SCAN, on three oxides and TiCoSb, whose gaps reach 2.2 eV, it fell short of all 14 measured coefficients, typically by a third. Our checks add no k-points between the lines that a note describes, so a value can occasionally be off by several times what they show, above all where many bands cross near an edge, as in a supercell."}, "notes": ["Each mass is that of one parabolic band with as many holes and the same conductivity or Seebeck coefficient.", "While one sign of carrier conducts, the coefficient depends on how the relaxation time changes with energy, and not on its length. The second set of values has scattering in proportion to the density of states, which in doped crystals missed measurements by more, nearly always falling short, and sometimes had the wrong sign.", "The highest power factor is sought among the dopings of 10¹⁷ to 10²¹ per cm³ that give the coefficient the carriers' own sign, and leave the Fermi level within 0.5 eV of the gap.", "Doping only moves the Fermi level in the static crystal's bands, which is crude at 10²¹ per cm³. Phonon drag and polarons are left out, and whether the crystal can be so doped or so heated isn't calculated.", "The remaining notes are on the crystal's structure and ground state.", "The gap in r²SCAN+rVV10 is typically 20 to 30% too narrow, by our tests."], "caution": "Some of these results are doubtful; see the notes after them.", "structure": {"cell": {"a": 11.618, "b": 6.809, "c": 10.032}, "sites": [["Cs", "4c", 0.0692, 0.25, 0.1387], ["Ba", "4c", 0.1515, 0.25, 0.5979], ["P", "4c", 0.3226, 0.25, 0.8834], ["S", "4c", 0.4104, 0.25, 0.0603], ["S", "4c", 0.4296, 0.25, 0.7212], ["S", "8d", 0.2226, 0.0041, 0.8704]], "relaxed_in": "r²SCAN+rVV10", "starting_structure": "a calculated one from the Materials Project"}, "values": {"net_doping_per_cm3": [1e+18, 1e+19, 1e+20, 1e+21], "seebeck_coefficient_microvolt_per_K": {"300 K": [616, 418, 223, 48], "600 K": [679, 481, 283, 93], "900 K": [716, 517, 319, 127]}, "seebeck_coefficient_with_scattering_by_density_of_states_microvolt_per_K": {"300 K": [587, 390, 200, 31], "600 K": [654, 456, 258, 63], "900 K": [686, 488, 290, 90]}, "seebeck_coefficient_by_axis_microvolt_per_K": {"a": {"300 K": [620, 422, 226, null], "600 K": [676, 477, 278, null], "900 K": [708, 510, 312, 116]}, "b": {"300 K": [618, 420, 224, 52], "600 K": [680, 482, 284, 92], "900 K": [714, 515, 317, 121]}, "c": {"300 K": [545, 346, 151, null], "600 K": [682, 485, 300, 261], "900 K": [851, 654, 464, 310]}}, "conductivity_over_relaxation_time_1e18_per_ohm_m_s": {"300 K": [0.022, 0.22, 2.1, 17], "600 K": [0.019, 0.19, 1.8, 15], "900 K": [0.016, 0.16, 1.5, 13]}, "conductivity_over_relaxation_time_by_axis_1e18_per_ohm_m_s": {"a": {"300 K": [0.016, 0.16, 1.6, null], "600 K": [0.014, 0.14, 1.4, null], "900 K": [0.012, 0.12, 1.1, 9.1]}, "b": {"300 K": [0.047, 0.47, 4.6, 39], "600 K": [0.041, 0.41, 4.0, 34], "900 K": [0.034, 0.34, 3.4, 28]}, "c": {"300 K": [0.0018, 0.017, 0.14, null], "600 K": [0.001, 0.0099, 0.092, 0.76], "900 K": [0.0012, 0.012, 0.12, 1.4]}}, "fermi_level_below_the_valence_band_top_eV": {"300 K": [-0.12, -0.06, 0.0, 0.13], "600 K": [-0.3, -0.18, -0.06, 0.12], "900 K": [-0.5, -0.32, -0.13, 0.09]}, "conductivity_mass_in_electron_masses": {"300 K": [1.3, 1.3, 1.3, 1.6], "600 K": [1.5, 1.5, 1.5, 1.9], "900 K": [1.8, 1.8, 1.8, 2.2]}, "seebeck_mass_in_electron_masses": {"300 K": [2.6, 2.6, 2.5, 1.6], "600 K": [2.1, 2.1, 2.1, 1.7], "900 K": [1.9, 1.9, 1.8, 1.6]}, "highest_power_factor_over_relaxation_time_1e10_W_per_m_K2_s": {"300 K": 12, "600 K": 19, "900 K": 24}, "doping_at_that_power_factor_per_cm3": {"300 K": 2e+20, "600 K": 3e+20, "900 K": 5e+20}, "seebeck_coefficient_at_that_power_factor_microvolt_per_K": {"300 K": 169, "600 K": 179, "900 K": 186}, "gap_of_these_bands_eV": 3.39}, "ground_state": {"method": "r²SCAN+rVV10", "program": "dft", "energy_above_hull_meV_per_atom": 0, "magnetic_order": "none"}, "notes_on_the_results": {"notes": ["The bands are r²SCAN's, corrected by a fit to HSE06's own levels at 35 k-points. Near the edges the fit misses a point that is left out of it by about 1 meV, on average.", "The bands have a gap of 3.39 eV, against a gap of 2.69 eV in r²SCAN with spin–orbit coupling.", "Within 0.3 eV of their top, the valence bands have maxima at the zone-boundary point k = (0, 0, 0.5) (one valley, shared by 2 bands) and at the zone-boundary point k = (0.5, 0, 0.5) (one valley, 0.17 eV lower). Here k is in the reciprocal axes of the conventional cell. Valleys with a barrier of under 15 meV between them count as one. Where two bands cross, the interpolation can make the crossing look like a valley.", "The sums count the calculated bands' states within 1.2 eV of the band edges, with BoltzTraP2's limit on the Fermi function's argument (fd._FD_XMAX) set to 60. For the second set, our script finds the mean squared velocity at each energy in bins of 0.005 meV, on up to eight randomly shifted k-meshes.", "BoltzTraP2 interpolated the bands from 104 k-points that symmetry leaves distinct, and misses further points near the edges by about 1 meV. The crystal's lattice planes lie up to 11.6 Å apart, so each k-point near a band edge was put on a line of 12 across the zone, at right angles to those planes. As a check, the sums were repeated with lines of half as many, and with a Fourier series that is smoother from one line to the next, each time with other random shifts. That changes the given tables of Seebeck coefficients and conductivities by 5% or less, with a coefficient's size taken as at least 86 μV/K and at most 500. Any that it changes by over 5%, or doesn't give, is null, as is an axis's coefficient wherever its conductivity is. So is any mass or power factor that rests on one, or itself changes by over 10%, or whose best doping isn't settled. The values along an axis are null wherever it conducts under 2% as well as the best, since the fit's errors of a few meV can exceed the bands' own dispersion along it.", "The values without an axis are for grains of all orientations side by side. It can conduct under 5% as well along c as it does at best, so the coefficient there is of little use."]}, "run_times": {"this_property": ["r²SCAN single point (28 atoms, 12 k-points): 29 s on 4 vCPUs (AMD EPYC).", "r²SCAN single point (28 atoms, 54 k-points): 14 s on 16 vCPUs (AMD EPYC).", "r²SCAN single point with band energies, 3 runs (28 atoms, 12 k-points): from 9 s (bands at 7 k-points) to 23 s (bands at 48 k-points) on 16 vCPUs (AMD EPYC), summing to 44 s.", "r²SCAN+SOC single point with band energies, 4 runs (28 atoms, 12 k-points): from 13 s (bands at 4 k-points) to 71 s (bands at 41 k-points) on 16 vCPUs, summing to 2.5 min.", "Gaussian-process model of a hybrid's correction to the bands, 3 runs: 1 to 2 s each on 4 vCPUs, summing to 5 s.", "HSE06+SOC single point with band energies, 5 runs (28 atoms, 8 k-points, bands at 6 k-points, light settings): 3.8 to 5.3 min each on 32 vCPUs (Intel Xeon), summing to 22 min.", "r²SCAN+SOC single point with band energies (28 atoms, 12 k-points, bands at 69 k-points): 6.7 min on 16 vCPUs (Intel Xeon).", "BoltzTraP2, band interpolation and Boltzmann transport, 3 runs (28 atoms, 22 bands): from 14 s to 16 s (both of those: 104 irreducible k-points) on 4 vCPUs (AMD EPYC), summing to 46 s.", "BoltzTraP2, band interpolation and search for valleys (28 atoms, 22 bands, 41 irreducible k-points): 3 s on 4 vCPUs (AMD EPYC).", "Together these used 14 vCPU-hours."]}}